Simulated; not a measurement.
{"formula": "BiNb3O9", "space_group": "P2_1/m", "property": "band gap under pressure", "method": {"name": "r²SCAN, from cells of slightly less and more volume with the shape and atoms relaxed, at 0 K", "program": "dft", "known_error": "In our tests of r²SCAN on nine mostly stiff crystals without moments, the gap's dE/d ln V was on average 1.0 eV from the measured one and its dE/dP 7 meV per GPa, though a soft crystal's error per GPa can be many times that."}, "notes": ["The slopes leave out spin–orbit coupling, which can change them."], "caution": "Some of these results are doubtful; see the notes after them.", "values": {"gap_slope_with_pressure_meV_per_GPa": null, "gap_slope_with_log_volume_eV": null, "least_direct_gap_slope_with_log_volume_eV": null, "hydrostatic_bulk_modulus_GPa": 114}, "structure": {"cell": {"a": 5.379, "b": 7.533, "c": 8.259, "beta": 92.17}, "sites": [["Bi", "2e", 0.0384, 0.25, 0.4396], ["Nb", "2a", 0, 0, 0], ["Nb", "4f", 0.4756, 0.0073, 0.701], ["O", "2e", 0.0887, 0.25, 0.9833], ["O", "2e", 0.3471, 0.25, 0.6593], ["O", "2e", 0.4348, 0.25, 0.3108], ["O", "4f", 0.1556, 0.5569, 0.7885], ["O", "4f", 0.2651, 0.5386, 0.4662], ["O", "4f", 0.3201, 0.552, 0.1214]], "relaxed_in": "r²SCAN", "starting_structure": "a calculated one from the Alexandria database"}, "ground_state": {"method": "r²SCAN", "program": "dft", "energy_above_hull_meV_per_atom": 13, "band_gap_eV": 2.64, "band_gap_with_spin_orbit_eV": 2.59, "magnetic_order": "none"}, "notes_on_the_results": {"notes": ["With 2% less and more volume (steps of 0.02 in ln V), and the shape and atoms relaxed, the pressure changes by +2.59 and −1.96 GPa, which is a bulk modulus of 114 GPa. Each 1% of volume changes a by 0.22%, b by 0.33% and c by 0.46%, and the angles too.", "The r²SCAN gap changes by −3 meV when squeezed and by −47 meV when stretched. Those make no single slope. The squeezed side alone gives a dE/d ln V of 0.14 eV and the stretched side −2.33, and neither counts as a result.", "The least direct gap changes by −6 meV when squeezed and by −52 meV when stretched. Those make no single slope. The squeezed side alone gives a dE/d ln V of 0.29 eV and the stretched side −2.60, and neither counts as a result.", "The remaining notes are on the crystal's structure and ground state.", "Without spin–orbit coupling, a wide gap in r²SCAN of an oxide of Bi is typically within about 10% of the measured edge of absorption."]}, "run_times": {"this_property": ["r²SCAN relaxation in a fixed cell, 7 runs (26 atoms, 112 k-points): from 32 s (6 steps) to 51 s (7 steps) on 16 vCPUs (AMD EPYC), summing to 5.0 min.", "r²SCAN single point with band energies, 3 runs (26 atoms): from 10 s (36 k-points, bands at 55 k-points) to 13 s (24 k-points, bands at 52 k-points) on 16 vCPUs (AMD EPYC), summing to 33 s.", "Together these used 89 vCPU-minutes."]}}